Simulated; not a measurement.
{"formula": "FrCuAmS3", "space_group": "Cmcm", "property": "relaxed structure and formation energy", "method": {"name": "r²SCAN+rVV10", "program": "dft", "known_error": "On compounds of Pa to Cm in our tests, with or without rVV10, it missed over 50 measured formation enthalpies by 0.07 to 0.08 eV per atom and 147 volumes by 2.2% on average."}, "notes": ["DFT took every step of the relaxation. No distortion of lower symmetry was looked for, except any that an order of spins or orbitals brings, so the crystal may be unstable against one.", "The values with spin–orbit coupling rest on a further run, with no atom moved and the spins started along c. All the others leave it out. With Pa to Cm we haven't tested the coupling's effect on the formation energy against measurement, and it can differ much between functionals and between programs.", "The hull is built from a list of measured and predicted phases of these elements, in the same method. Most of those were relaxed by a learned potential and then loosely by DFT, which in a few left the potential's cell as it was.", "The density takes Am's mass number as 243.", "The states at the Fermi level are averaged over about 0.1 eV.", "A label such as S1 counts that element's sites, in the structure's order.", "Our list of phases has no other structure of this formula, so none was compared.", "Nearly all the compounds of Am and Fr from which the hull is built are copies of like elements' compounds, so a missing competing phase is likelier than usual.", "A partly filled 5f shell has several states in r²SCAN, and a calculation can end in one that is up to 0.1 eV per atom above the lowest, with another gap and another ranking of the magnetic orders. In our tests against measurement, r²SCAN bound trivalent americium too weakly, by about 0.8 eV for each Am atom, and tetravalent by 0.4. So it can make americium divalent where it really isn't.", "The moments on americium are the spins alone, without the orbital moment. In trivalent americium, the usual kind, the orbital moment cancels the spin, so americium may really have no moment.", "Francium and americium have no stable isotopes, so this crystal is radioactive.", "r²SCAN puts the filled 5f levels of americium too high and the empty ones too low, which can close a gap.", "r²SCAN+rVV10 can give a metal moments that are too large, or that the real one lacks, and can choose the wrong order."], "caution": "Some of these results are doubtful; see the notes after them.", "structure": {"cell": {"a": 3.993, "b": 15.435, "c": 10.372}, "sites": [["Fr", "4c", 0, 0.2624, 0.25], ["Cu", "4c", 0, 0.539, 0.25], ["Am", "4a", 0, 0, 0], ["S", "4c", 0, 0.9533, 0.25], ["S", "8f", 0, 0.3872, 0.5609]], "relaxed_in": "r²SCAN+rVV10", "before_relaxation": {"source": "a guess, made by putting other elements into another crystal's structure, with its cell estimated from like compounds, by learned potentials and a fit to DFT's volumes", "space_group": "Cmcm", "cell": {"a": 4.086, "b": 15.459, "c": 10.768}, "sites": [["Fr", "4c", 0, 0.2594, 0.25], ["Cu", "4c", 0, 0.5344, 0.25], ["Am", "4a", 0, 0, 0], ["S", "4c", 0, 0.9541, 0.25], ["S", "8f", 0, 0.3858, 0.5703]]}}, "values": {"formation_energy_eV_per_atom": -1.379, "energy_above_hull_meV_per_atom": 0, "band_gap_eV": 0.0, "states_at_fermi_level_per_eV_per_atom": 0.41, "unenhanced_sommerfeld_coefficient_mJ_per_K2_per_mol_of_atoms": 0.97, "density_g_per_cm3": 6.5, "volume_Å3_per_atom": 26.64, "magnetic_order": "antiferromagnetic", "kind_of_order_is_decided_in_this_method": false, "net_moment_μB_per_formula_unit": 0.0, "formation_energy_with_spin_orbit_eV_per_atom": -1.414, "band_gap_with_spin_orbit_eV": 0.0, "states_at_fermi_level_with_spin_orbit_per_eV_per_atom": 0.45, "dimensions_of_bonding": 3, "is_polar": false, "nearest_neighbours_Å": {"Cu–S": 2.27, "Am–S": 2.69, "Fr–S": 3.56}, "neighbours": {"Fr": "8 S (2 at 3.56, 4 at 3.63 and 2 at 3.76 Å)", "Cu": "4 S (2 at 2.27 and 2 at 2.39 Å) [CuS₄ tetrahedron, angles 106 to 120°]", "Am": "6 S (2 at 2.69 and 4 at 2.72 Å) [AmS₆ octahedron, angles 86 to 94°]", "S1": "2 Cu at 2.39 Å (113° apart), 2 Am at 2.69 Å and 2 Fr at 3.56 Å", "S2": "1 Cu at 2.27 Å, 2 Am at 2.72 Å and 3 Fr (2 at 3.63 and 1 at 3.76 Å)"}, "shortest_distances_of_other_pairs_Å": {"Cu–Am": 3.33, "Fr–Cu": 3.98, "Fr–Fr": 3.99, "Cu–Cu": 3.99, "Am–Am": 3.99}, "lowest_mixture_of_other_formulas": [{"formula": "FrCuAm2S4", "space_group": "Cmcm", "share_of_atoms": 0.667, "formation_energy_eV_per_atom": -1.651, "structure_is_by_analogy": true}, {"formula": "FrCu3S3", "space_group": "Pm-3n", "share_of_atoms": 0.194, "formation_energy_eV_per_atom": -0.59, "structure_is_by_analogy": true}, {"formula": "Fr2S3", "space_group": "Cmc2_1", "share_of_atoms": 0.139, "formation_energy_eV_per_atom": -0.96, "structure_is_by_analogy": true}], "energy_above_that_mixture_meV_per_atom": -30}, "notes_on_the_results": {"notes": ["Through its 4 S, Cu shares edges with 4 Am, and corners with 2 Cu (Cu–S–Cu 113°). Through its 6 S, Am shares edges with 4 Cu and 2 Am, and corners with 2 Am (Am–S–Am 149°). That count leaves out Fr.", "The formation energy is relative to bcc Fr (a calculated form, as the solid has never been made), fcc Cu, double hcp Am (antiferromagnetic in r²SCAN+rVV10, unlike the real metal) and orthorhombic S₈.", "The relaxed crystal is itself among the listed phases, one built by analogy with a form of CsCeCuS₃.", "The magnetic order is undecided, since the lowest states are too close to rank with confidence."]}, "run_times": {"relaxation_and_ground_state": ["r²SCAN+rVV10 single point (12 atoms, 48 k-points, spin-polarised): 3.2 min on 4 vCPUs (Intel Xeon).", "r²SCAN+rVV10 single point, 16 runs (spin-polarised): from 31 s (24 atoms, 72 k-points, light settings) to 10 min (48 atoms, 48 k-points, light settings) on 16 vCPUs, summing to 36 min.", "r²SCAN+rVV10 relaxation (12 atoms, 120 k-points, spin-polarised, 8 steps): 6.0 min on 16 vCPUs (Intel Xeon).", "r²SCAN+rVV10 single point with band energies (24 atoms, 160 k-points, bands at 108 k-points, spin-polarised): 6.5 min on 16 vCPUs (Intel Xeon).", "r²SCAN+rVV10 single point with density of states (24 atoms, 32 k-points, 256-point k-mesh for the density of states, spin-polarised): 76 s on 16 vCPUs (AMD EPYC).", "r²SCAN+rVV10+SOC single point with density of states (24 atoms, 32 k-points, 256-point k-mesh for the density of states): 43 min on 16 vCPUs (Intel Xeon).", "Together these used 25 vCPU-hours."]}}